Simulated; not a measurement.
{"material": "amorphous Fe₆₂B₁₆Co₁₂Si₁₀", "nominal_atomic_percent": {"B": 16.0, "Co": 12.0, "Fe": 62.0, "Si": 10.0}, "how_its_cells_were_made": "The learned potential PET-OMat-S 1.0 cooled 4 melts of about 100 atoms (starting temperature 2700 to 2800 K) at 73 to 77 K/ps, with its pressure corrected to DFT's, to 45% of their starting temperature, and then to 300 K in a few ps. VASP, in r²SCAN at one k-point, with collinear spin from a ferromagnetic start, then relaxed each glass's atoms and volume at 0 K. So fast a quench leaves more disorder than a real glass has, and the composition may really crystallise or unmix.", "cell": "Number 2 of 4. One cell's values scatter about the glass's.", "atoms_in_the_cell": {"B": 16, "Co": 12, "Fe": 62, "Si": 10}, "structure": {"method": "A learned potential's quench, relaxed in r²SCAN by VASP.", "cubic_cell_side_angstrom": 10.232, "positions_angstrom": {"B": [[6.43, 4.29, 2.76], [5.09, 6.11, 7.75], [0.28, 0.37, 7.49], [6.41, 0.87, 8.39], [3.2, 1.75, 7.79], [6.51, 0.54, 6.74], [4.67, 4.09, 0.01], [6.12, 2.49, 2.6], [6.72, 9.67, 4.04], [8.6, 8.02, 7.44], [1.17, 9.61, 4.95], [0.46, 8.25, 2.19], [8.01, 4.4, 0.02], [2.56, 4.07, 2.9], [3.59, 2.83, 0.49], [7.18, 6.97, 1.22]], "Co": [[0.28, 4.37, 6.57], [5.95, 6.29, 3.01], [2.45, 4.52, 0.89], [5.94, 3.08, 4.5], [5.02, 1.51, 1.16], [7.89, 9.3, 5.99], [3.45, 8.61, 9.92], [1.14, 2.94, 10.07], [9.94, 0.76, 5.56], [5.01, 6.78, 5.6], [1.12, 6.46, 6.21], [1.84, 4.84, 4.6]], "Fe": [[4.32, 8.02, 7.71], [5.97, 5.4, 0.84], [0.46, 3.66, 2.42], [2.74, 8.55, 6.02], [5.84, 7.29, 9.35], [1.29, 9.33, 0.43], [6.91, 2.67, 7.22], [0.18, 8.79, 6.6], [2.92, 1.1, 9.89], [3.2, 5.76, 6.89], [9.55, 1.43, 3.3], [9.36, 7.41, 0.93], [8.25, 5.13, 1.96], [6.96, 7.67, 4.63], [2.76, 3.4, 6.42], [4.47, 0.1, 7.86], [5.27, 4.36, 6.61], [6.66, 3.1, 0.73], [9.82, 6.46, 8.1], [9.68, 8.88, 8.99], [5.1, 7.86, 1.27], [1.09, 5.99, 2.47], [7.68, 0.9, 9.96], [2.56, 8.05, 2.41], [1.04, 2.6, 4.66], [7.39, 0.85, 2.29], [5.45, 9.94, 10.05], [7.18, 8.64, 2.38], [0.92, 2.37, 7.7], [3.74, 6.01, 9.46], [9.03, 3.37, 8.74], [4.73, 8.41, 3.6], [5.09, 2.26, 9.01], [1.16, 10.03, 2.98], [7.19, 5.15, 4.75], [9.33, 9.94, 1.32], [6.91, 6.83, 7.06], [8.01, 6.3, 9.55], [5.32, 9.43, 5.69], [6.92, 9.1, 8.13], [4.8, 1.75, 6.13], [0.78, 7.72, 4.24], [9.68, 4.95, 4.32], [7.38, 1.17, 4.95], [4.53, 3.78, 2.18], [4.31, 4.86, 4.4], [3.14, 0.0, 4.24], [6.29, 4.63, 8.81], [2.72, 2.02, 2.19], [5.21, 0.78, 3.47], [3.25, 3.62, 8.75], [9.02, 6.89, 5.68], [2.04, 9.94, 8.25], [9.0, 2.61, 0.95], [9.03, 9.29, 3.91], [1.48, 6.87, 0.27], [2.12, 0.89, 6.15], [8.9, 2.92, 5.7], [10.06, 4.99, 0.26], [1.42, 5.01, 8.59], [1.87, 7.54, 8.24], [8.52, 0.92, 7.53]], "Si": [[10.1, 1.01, 9.46], [2.95, 6.82, 4.43], [3.61, 10.0, 1.74], [8.14, 3.2, 3.33], [3.71, 6.08, 1.94], [3.5, 2.52, 4.29], [7.58, 8.76, 0.11], [8.17, 4.85, 7.01], [0.76, 1.38, 1.41], [8.89, 6.96, 3.25]]}}, "density": {"method": "The volume that VASP's r²SCAN gave after the learned potential's quench.", "known_error": "Against 31 measured amorphous metals it was 3% high on average, and its root-mean-square error in a change was 9%.", "g_per_cm3": 7.17}}